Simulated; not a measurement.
{"formula": "Cs2SiH5F", "space_group": "I4mm", "property": "refractive index and optical absorption", "method": {"name": "r²SCAN by independent particles, moved to HSE06's gap, without excitons, local fields, phonons or spin–orbit coupling", "program": "dft", "known_error": "In our tests on 54 crystals with direct gaps over 1.2 eV, it missed the refractive index measured below the gap by 3% on average, while Abbe numbers were about a quarter too high, and absorption near the edge was often only half the measured."}, "notes": ["The onsets share the error of HSE06's gap. In our tests on 150 semiconductors to which it gave 1 to 4 eV, HSE06 missed the measured gap by 0.3 eV on average, and was up to about 1 eV too narrow in ionic ones.", "The remaining notes are on the crystal's structure and ground state.", "The gap in r²SCAN is typically 20 to 30% too narrow, by our tests."], "structure": {"cell": {"a": 6.086, "c": 8.633}, "sites": [["Cs", "4b", 0, 0.5, 0], ["Si", "2a", 0, 0, 0.2408], ["H", "2a", 0, 0, 0.0573], ["H", "8c", 0.1847, 0.1847, 0.243], ["F", "2a", 0, 0, 0.4472]], "relaxed_in": "r²SCAN", "starting_structure": "a calculated one from the Alexandria database"}, "values": {"refractive_index_at_long_wavelengths": 1.66, "electronic_permittivity": 2.76, "refractive_index_at_589_nm": 1.69, "refractive_index_at_589_nm_by_polarisation": {"across c": 1.7, "along c": 1.67}, "birefringence_at_long_wavelengths": 0.029, "birefringence_at_589_nm": 0.035, "abbe_number": 33, "onset_of_direct_absorption_at_1_per_μm_eV": 4.98, "onset_above_band_gap_eV": 0.98, "onset_of_direct_absorption_at_10_per_μm_eV": 5.19, "direct_absorption_at_589_nm_per_μm": 0, "efficiency_of_an_ideal_solar_cell_0.5_μm_thick_by_direct_absorption_percent": 0.0}, "ground_state": {"method": "r²SCAN", "program": "dft", "energy_above_hull_meV_per_atom": 0, "magnetic_order": "none"}, "notes_on_the_results": {"notes": ["Every transition is moved up by 0.61 eV, which makes the least direct gap 4.34 eV, as in HSE06. The band gap in HSE06 is 4.00 eV, and without phonons nothing is absorbed between the two.", "The transition across r²SCAN's least direct gap, at Γ, is forbidden or nearly so: its Kane energy 2|p|²/m is under 0.01 eV. The first transition at that point whose mean Kane energy is 1 eV or more lies 1.25 eV higher.", "Direct absorption that is under 1 per μm, but can still matter in a thick piece, begins at the least direct gap of 4.34 eV.", "Some polarisation reaches 1 per μm at 4.92 eV, and at 5.34 eV all of them do, a spread of 0.42 eV. By axis, it is first reached at 4.92 eV across c and 5.34 eV along c.", "Up to 11 eV, the mean ε₂, smoothed by 0.1 eV, has 5 peaks, of which the lowest in energy and the most prominent are 1.4 at 5.3 eV, 2.4 at 6.5 eV, 3.0 at 7.8 eV and 2.7 at 9.5 eV."]}, "run_times": {"this_property": ["HSE06 single point with band energies (9 atoms, 3×3×3 k-mesh, bands at 4 k-points): 7 s on 16 vCPUs (AMD EPYC).", "r²SCAN single point with independent-particle optics (9 atoms, 5×5×5 k-mesh, 50 bands, k·p interpolation between the k-points): 16 s on 4 vCPUs (Intel Xeon).", "r²SCAN single point with independent-particle optics (9 atoms, 5×5×5 k-mesh, 1 k-point for the optics, 18 empty bands): 6 s on 4 vCPUs (AMD EPYC).", "Together these used 3.3 vCPU-minutes."]}}